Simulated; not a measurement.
{"material": "amorphous Si₂N₂O", "defect": "Cl in place of O", "method": "These results are calculated by density functional theory, in the hybrid HSE06 unless a key names another functional. The film is modelled by 6 periodic cells, with no surface, which were chosen from 32 for a low energy, a wide gap and few dangling bonds. First the learned potential PET-MAD-S 1.6 quenched 1 from the melt at about 60 K/ps, with springs to keep hot anions from pairing; learned NEP potentials quenched 5 from the melt at about 4 K/ps and a chosen density, with springs against gas molecules, and the learned PET-MAD-S 1.6 annealed those. r²SCAN then aged each by keeping whichever of over 100 local disturbances lowered it, and r²SCAN+rVV10 relaxed it to zero stress. Plain r²SCAN then relaxed its atoms once more. Each site is a random O atom of a cell. The film only relaxes about the defect, and isn't melted or annealed with it, so an impurity that was there during growth may be bonded otherwise. Our plane-wave PAW DFT code relaxed each charge at fixed volume and spin, first in r²SCAN (500 eV) from distorted starts and from the neighbouring charges' structures, and then in HSE06 (450 eV) from the best of those, at the k-point (¼, ¼, ¼), with Γ too for the band edges. Spin–orbit coupling and zero-point motion are left out. Charged cells have Kumagai and Oba's correction, and vertical levels that of Gake et al., both in our own code, with the film's dielectric constants from perturbation theory in r²SCAN, at Γ in one to three of its cells.", "known_error": "In our tests, mostly on vacancies, H and main-group guests in oxides and nitrides, a site's thermodynamic level in HSE06 moved by 0.05 eV in VASP at the same structures (root mean square), by 0.2 in a cell four times as large, and by 0.2 with 60% more starts, which moved a mean of six sites by 0.1. Most hardly moved, and a few by 1 eV or more. Those starts moved HSE06's vertical levels by 0.4 eV, and formation energies in both HSE06 and r²SCAN by 0.2, apart from two sites in Si₃N₄. Where we compared them, HSE06's gaps of such cells lay from about 1.5 eV under measured ones (SiO₂ and AlN) to about 1 over (Nb₂O₅), so whether a level near an edge is in a real film's gap isn't settled.", "check_against_measurements": "We found no measured level of an identified defect in an amorphous nitride. In HSE06, eleven vertical levels in amorphous oxides were 0.9 eV from measured absorption, photoemission and detrapping energies (root mean square), which misses our bar of 0.6, though an absorption also has the attraction that these leave out. The error in a change was 1.2 eV, against 2.1 for predicting none. HSE06's thermodynamic levels in two silicate glasses failed against redox potentials in melts: under 80% of pairs were in order, and changes were worse than predicting none. A melt compensates each charge and these cells don't, and the errors follow the defect's charge, by about 1 eV for each unit.", "definitions": "A level is the Fermi level at which two relaxed charges are equal in energy, whatever barrier lies between them. A vertical level keeps the atoms of its first charge, and has no attraction between electron and hole. Each method's edges are its own highest filled and lowest empty levels of the same cell with nothing added. They can be tail states, and they and the film's own traps can lie on the miscoordinated atoms that a fast quench leaves. U is the level at which a charge gains an electron less that at which it loses one. It is given only at sites where every carrier is on or beside the defect, so its mean needn't be the difference of the mean levels. A carrier counts as spread if under about half of it lies in a sphere of 15 atoms' volume. So small a cell can't hold a shallow, hydrogen-like state. A state with no unpaired electron is spin-restricted. Each method has its own state of each charge, which is the lowest that it found, except that one with a spread carrier has to be 0.7 eV lower to count, and one with a carrier trapped elsewhere 0.5 eV. Charges that weren't tried can be lower, as the film itself can trap further carriers. A bond is any contact within 0.45 Å of the covalent radii's sum that no third atom bridges at over 80°. Formation energies have the Fermi level at the method's own valence edge, and exchange atoms with Cl₂ molecules and O₂ molecules. They leave out what the glass itself gained, where undoing the defect shows a gain. An atom's spin or share is that in its Voronoi cell.", "charges_tried": ["+1", "0", "−1"], "site": "1 of 6", "place_angstrom": [9.73, 3.52, 5.61], "bonds_of_the_O_that_was_there_in_r2scan": "Si at 1.60, Si at 1.64 Å", "the_host_cells_atoms_by_number_of_bonds_in_r2scan": {"N": {"3": 44}, "O": {"2": 22}, "Si": {"4": 44}}, "structure_before_relaxing_made_from_the_r2scan_host": {"lattice_angstrom": [[11.022, -0.137, 0.061], [-0.137, 10.921, 0.035], [0.061, 0.035, 10.791]], "positions_angstrom": {"N1": [3.45, 0.89, 3.95], "N2": [7.99, 3.3, 9.17], "N3": [1.53, 9.65, 4.34], "N4": [6.12, 5.06, 7.89], "N5": [3.49, 0.44, 9.02], "N6": [10.26, 2.83, 3.14], "N7": [5.55, 7.4, 6.23], "N8": [6.37, 1.04, 4.39], "N9": [5.03, 4.61, 10.49], "N10": [3.64, 9.05, 10.58], "N11": [4.93, 0.68, 6.58], "N12": [4.88, 2.7, 8.5], "N13": [4.54, 2.79, 2.05], "N14": [6.62, 2.12, 0.44], "N15": [1.38, 8.79, 1.58], "N16": [0.16, 9.2, 6.72], "N17": [6.08, 4.74, 2.17], "N18": [4.64, 6.94, 9.14], "N19": [0.5, 1.02, 10.42], "N20": [4.67, 9.4, 4.94], "N21": [1.73, 7.89, 9.53], "N22": [10.86, 1.03, 7.78], "N23": [0.22, 6.28, 5.93], "N24": [6.95, 2.76, 6.6], "N25": [2.53, 2.38, 7.16], "N26": [7.3, 9.43, 4.46], "N27": [10.36, 9.59, 9.31], "N28": [8.84, 5.11, 7.34], "N29": [10.56, 7.89, 3.03], "N30": [3.05, 0.75, 0.91], "N31": [2.53, 7.8, 6.18], "N32": [8.3, 6.75, 2.13], "N33": [10.37, 7.36, 0.24], "N34": [9.1, 0.98, 10.05], "N35": [9.21, 7.87, 5.26], "N36": [0.75, 1.43, 5.12], "N37": [8.6, 5.72, 10.04], "N38": [2.05, 6.96, 3.7], "N39": [0.64, 3.85, 7.04], "N40": [9.26, 0.19, 4.24], "N41": [9.79, 4.44, 0.94], "N42": [3.1, 6.57, 0.95], "N43": [4.09, 9.12, 7.78], "N44": [10.11, 7.2, 8.21], "O45": [8.88, 10.09, 6.84], "O46": [9.87, 9.85, 1.2], "O47": [10.54, 3.34, 9.5], "O48": [2.37, 10.61, 6.56], "O49": [6.84, 0.93, 8.58], "O50": [6.06, 7.17, 3.55], "O51": [3.49, 4.93, 3.18], "O52": [5.25, 3.57, 4.64], "O53": [3.29, 4.76, 8.22], "O54": [2.64, 5.07, 5.75], "O55": [0.96, 5.16, 2.22], "O56": [7.74, 3.3, 3.99], "O57": [2.48, 2.73, 9.91], "O58": [1.22, 2.88, 1.32], "O59": [0.76, 0.7, 2.84], "O60": [7.61, 0.08, 2.02], "O61": [5.17, 0.2, 2.26], "O62": [5.55, 10.76, 10.72], "O63": [5.86, 6.99, 0.84], "O64": [9.43, 5.41, 3.97], "O65": [7.38, 7.38, 8.23], "Si66": [5.92, 6.76, 7.84], "Si67": [9.25, 3.81, 4.11], "Si68": [10.39, 4.69, 6.56], "Si69": [5.65, 3.52, 0.91], "Si70": [5.9, 1.73, 7.52], "Si71": [6.59, 2.67, 4.93], "Si72": [6.59, 6.4, 2.18], "Si73": [6.31, 0.56, 1.16], "Si74": [4.82, 4.06, 3.15], "Si75": [1.79, 0.45, 4.12], "Si76": [10.37, 7.54, 6.53], "Si77": [-0.01, 8.1, 9.4], "Si78": [3.89, 10.71, 10.58], "Si79": [7.62, 0.06, 3.66], "Si80": [3.29, 2.1, 8.67], "Si81": [8.79, 9.6, 5.28], "Si82": [3.92, 1.23, 2.32], "Si83": [9.26, 6.14, 0.75], "Si84": [4.81, 4.37, 8.78], "Si85": [4.87, 0.24, 4.88], "Si86": [9.22, 4.12, 10.12], "Si87": [6.03, 8.3, 4.73], "Si88": [10.08, 10.69, 10.61], "Si89": [1.87, 6.44, 5.35], "Si90": [4.15, 8.36, 6.25], "Si91": [1.65, 9.28, 5.99], "Si92": [9.28, 7.0, 3.66], "Si93": [0.86, 2.12, 6.69], "Si94": [7.5, 4.04, 7.65], "Si95": [10.61, 1.26, 3.86], "Si96": [2.34, 4.12, 7.06], "Si97": [3.67, 10.72, 7.55], "Si98": [4.69, 6.29, 10.82], "Si99": [10.53, 1.73, 9.34], "Si100": [10.69, 8.48, 1.47], "Si101": [2.33, 8.04, 0.41], "Si102": [8.66, 6.42, 8.5], "Si103": [7.6, 1.76, 9.76], "Si104": [0.05, 3.86, 1.82], "Si105": [10.28, 10.24, 7.7], "Si106": [1.23, 8.39, 3.25], "Si107": [1.76, 1.75, 0.3], "Si108": [2.42, 5.86, 2.42], "Si109": [3.47, 8.23, 9.07], "Cl110": [9.73, 3.52, 5.61]}}, "gap_in_hse06_ev": 5.14, "gap_in_r2scan_ev": 4.16, "levels": [{"charges": "+1/0", "above_valence_edge_in_hse06_ev": 2.53, "below_conduction_edge_in_hse06_ev": 2.6, "above_valence_edge_in_r2scan_ev": 1.77}, {"charges": "0/−1", "above_valence_edge_in_hse06_ev": 1.78, "below_conduction_edge_in_hse06_ev": 3.35, "above_valence_edge_in_r2scan_ev": 1.2}, {"charges": "+1/−1", "above_valence_edge_in_hse06_ev": 2.16, "below_conduction_edge_in_hse06_ev": 2.98, "above_valence_edge_in_r2scan_ev": 1.49}], "vertical_levels": [{"from_charge": "+1", "to_charge": "0", "above_valence_edge_in_hse06_ev": 4.86, "below_conduction_edge_in_hse06_ev": 0.27}, {"from_charge": "0", "to_charge": "+1", "above_valence_edge_in_hse06_ev": 0.23, "below_conduction_edge_in_hse06_ev": 4.9}, {"from_charge": "0", "to_charge": "−1", "above_valence_edge_in_hse06_ev": 3.45, "below_conduction_edge_in_hse06_ev": 1.69}], "u_by_charge_in_hse06_ev": {"0": -0.75}, "states_in_hse06": [{"charge": "+1", "unpaired_electrons": 0, "lowest_of_the_charges_tried_at_fermi_levels": "below 2.16 eV", "formation_energy_in_hse06_ev": 3.11, "formation_energy_in_r2scan_ev": 3.78, "correction_included_in_hse06_ev": 0.38, "bonds_of_the_added_Cl": "Si at 2.11, Si at 2.35 Å", "unpaired_electrons_tried_in_either_method": [0], "starts": {"HSE06": 1, "r²SCAN": 7}, "largest_force_ev_per_angstrom": 0.014, "relaxed_positions_of_atoms_that_moved_over_0.15_angstrom": {"O64": [9.43, 5.34, 4.15], "Si67": [9.14, 3.76, 3.98], "Si68": [10.47, 4.84, 6.73], "Cl110": [9.48, 2.88, 5.87]}}, {"charge": "0", "unpaired_electrons": 1, "carriers": "on or beside the defect", "formation_energy_in_hse06_ev": 5.65, "formation_energy_in_r2scan_ev": 5.56, "bonds_of_the_added_Cl": "Si at 2.28 Å", "shortest_new_or_shortened_unbridged_contacts_between_the_films_cations": ["Si67–Si68 at 2.53 Å"], "atoms_with_most_spin": [{"atom": "Si68", "spin": 0.29, "from_the_added_atom_angstrom": 2.7, "bonds": "N at 1.70, N at 1.76, N at 1.79, Si at 2.53 Å"}, {"atom": "Si67", "spin": 0.2, "from_the_added_atom_angstrom": 2.3, "bonds": "O at 1.62, O at 1.64, N at 1.71, Cl at 2.28, Si at 2.53 Å"}, {"atom": "Cl110", "spin": 0.18}, {"atom": "O64", "spin": 0.11, "from_the_added_atom_angstrom": 3.7, "bonds": "Si at 1.63, Si at 1.64 Å"}], "unpaired_electrons_tried_in_either_method": [1], "starts": {"HSE06": 1, "r²SCAN": 14}, "largest_force_ev_per_angstrom": 0.019, "relaxed_positions_of_atoms_that_moved_over_0.15_angstrom": {"N6": [10.3, 2.88, 3.32], "N22": [11.0, 0.96, 7.86], "N24": [6.75, 2.85, 6.63], "N39": [0.6, 3.83, 6.86], "O56": [7.73, 3.54, 4.18], "Si67": [9.31, 3.82, 4.36], "Cl110": [9.33, 2.29, 6.05]}}, {"charge": "−1", "unpaired_electrons": 0, "carriers": "on or beside the defect", "lowest_of_the_charges_tried_at_fermi_levels": "above 2.16 eV", "formation_energy_in_hse06_ev": 7.43, "formation_energy_in_r2scan_ev": 6.76, "correction_included_in_hse06_ev": 0.15, "bonds_of_the_added_Cl": "Si at 2.55 Å", "shortest_new_or_shortened_unbridged_contacts_between_the_films_cations": ["Si67–Si68 at 2.26 Å"], "unpaired_electrons_tried_in_either_method": [0, 2], "starts": {"HSE06": 1, "r²SCAN": 21}, "largest_force_ev_per_angstrom": 0.02, "relaxed_positions_of_atoms_that_moved_over_0.15_angstrom": {"N6": [10.3, 2.88, 3.36], "N19": [0.42, 0.96, 10.54], "N22": [11.07, 0.9, 7.91], "N24": [6.73, 2.86, 6.66], "N39": [0.56, 3.82, 6.9], "N40": [9.33, 0.06, 4.15], "O56": [7.82, 3.58, 4.26], "O64": [9.57, 5.43, 3.75], "Si67": [9.41, 3.93, 4.42], "Si68": [10.33, 4.68, 6.35], "Cl110": [9.29, 2.08, 6.17]}}]}